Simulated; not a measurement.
{"formula": "La3Pd8Ga3", "space_group": "C2/m", "property": "electric field gradients and quadrupole couplings", "method": {"name": "r²SCAN", "program": "our DFT code", "known_error": "In our tests on 74 crystals, 83 quadrupole couplings of various elements lay typically 10% from the measured ones, and within 25% four times in five, though small ones can be far off."}, "notes": ["The gradients are for atoms at rest. Vzz is the tensor's principal value of largest size. A coupling is the size of eQVzz/h, for the isotope's tabulated quadrupole moment Q (Stone, IAEA, INDC(NDS)-0833, 2021). A site's number counts its element's sites in the structure's order."], "caution": "Some of these results are doubtful; see the notes after them.", "structure": {"cell": {"a": 15.978, "b": 4.417, "c": 9.115, "beta": 123.15}, "sites": [["La", "2a", 0, 0, 0], ["La", "4i", 0.2947, 0, 0.326], ["Pd", "4i", 0.1177, 0, 0.3967], ["Pd", "4i", 0.1275, 0, 0.8355], ["Pd", "4i", 0.3488, 0, 0.7437], ["Pd", "4i", 0.4955, 0, 0.3254], ["Ga", "2c", 0, 0, 0.5], ["Ga", "4i", 0.3269, 0, 0.9982]], "relaxed_in": "r²SCAN", "starting_structure": "a calculated one from the Alexandria database"}, "values": {"sites": {"La1": {"Vzz_1e21_V_per_m2": -5.46, "asymmetry": 0.1, "isotope": "139La", "quadrupole_coupling_size_MHz": 27.2, "highest_NQR_line_MHz": 5.82}, "La2": {"Vzz_1e21_V_per_m2": -4.94, "asymmetry": 0.08, "isotope": "139La", "quadrupole_coupling_size_MHz": 24.6, "highest_NQR_line_MHz": 5.27}, "Pd1": {"Vzz_1e21_V_per_m2": 9.34, "asymmetry": 0.36, "isotope": "105Pd", "quadrupole_coupling_size_MHz": 149, "highest_NQR_line_MHz": 43.7}, "Pd2": {"Vzz_1e21_V_per_m2": 11.3, "asymmetry": 0.3, "isotope": "105Pd", "quadrupole_coupling_size_MHz": 180, "highest_NQR_line_MHz": 53.0}, "Pd3": {"Vzz_1e21_V_per_m2": -12.0, "asymmetry": 0.29, "isotope": "105Pd", "quadrupole_coupling_size_MHz": 192, "highest_NQR_line_MHz": 56.7}, "Pd4": {"Vzz_1e21_V_per_m2": 3.44, "asymmetry": 0.73, "isotope": "105Pd", "quadrupole_coupling_size_MHz": 54.9, "highest_NQR_line_MHz": 15.2}, "Ga1": {"Vzz_1e21_V_per_m2": -4.15, "asymmetry": 0.04, "Vzz_axis": "along c", "isotope": "69Ga", "quadrupole_coupling_size_MHz": 17.1, "highest_NQR_line_MHz": 8.57}, "Ga2": {"Vzz_1e21_V_per_m2": 4.77, "asymmetry": 0.98, "isotope": "69Ga", "quadrupole_coupling_size_MHz": 19.7, "highest_NQR_line_MHz": 11.3}}}, "ground_state": {"method": "r²SCAN", "program": "our DFT code", "energy_above_hull_meV_per_atom": 17, "magnetic_order": "none"}, "notes_on_the_results": {"notes": ["By Löwdin's projections, Ga1's p orbital along the axis of Vzz holds 0.82 electrons, and the two across it 0.71 each on average; Ga2's p orbital along the axis of Vzz holds 0.69 electrons, and the two across it 0.76 each on average. These counts move charge from anions to cations, so they compare only between sites with like neighbours, and to about 0.03 electron. In our tests an imbalance of under 0.2 electron followed the gradient poorly.", "The gradient at Pd1, Pd2, Pd3 and Pd4 is what is left of large parts that cancel. In our repeats of gradients over 0.3 × 10²¹ V/m² that passed our other checks, our DFT code's and VASP's sizes differed by over a quarter at 3 of 36 sites of Pd and 12 of 55 of Pt.", "At La1, La2, Pd1, Pd2, Pd3 and Pd4, a coarser mesh of k-points may change the gradient by up to a quarter, or by 0.04 × 10²¹ V/m² where it is small.", "Where the asymmetry is near 1, Vzz's sign and axis say little."]}, "run_times": {"this_property": ["Our DFT code, r²SCAN single point with electric field gradients, 2 runs (14 atoms): 20 s (360 k-points) and 34 s (756 k-points) on 16 vCPUs (AMD EPYC).", "Our DFT code, r²SCAN single point (14 atoms, 360 k-points): 31 s on 16 vCPUs (AMD EPYC).", "Together these used 23 vCPU-minutes."]}}